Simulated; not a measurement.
{"film": "fluorosilicate glass (SiOF) with 7% F", "gas": "H₂", "method": "Plane-wave PAW DFT in VASP 6.6.1, at Γ, in fixed periodic cells with one neutral molecule or atom of the gas. The learned potential PET-MAD-S 1.6, with D3, proposed the sites and paths, and chose the optimiser's steps. Any structure here was then relaxed on r²SCAN+rVV10's own forces, with a cutoff of 400 eV and VASP's standard PAW datasets for most non-metals. Those settings also gave the vibrations, and leave multiple bonds such as N₂'s about 1% too long. Energies are single points at those structures, with more accurate datasets and a cutoff of 600 eV, in r²SCAN+rVV10, rev-vdW-DF2, PBE0-D3(BJ) and r²SCAN. The last lacks long-range dispersion, and any of them may prefer another site or path than the first's. Spin is assumed to be absent. Energies have no zero-point or thermal term, unless they say so.", "cells": "The film is modelled by 5 periodic cells, with no surface, which were chosen from 12 for a low energy and a wide gap. Each was built from chosen groups, with no dangling bond, by Wooten, Winer and Weaire's bond switching on our own rough springs, at a chosen 2.1 g/cm³, so its chemistry is assumed, and a deposited film has more defects. The learned potential PET-MAD-S 1.6 then relaxed each, with or without a brief anneal, and kept whichever of 50 or more local disturbances lowered it, and r²SCAN+rVV10 relaxed it to zero stress. This case tried 5 of them, with their atoms relaxed again in VASP.", "check_against_measurements": "This case has no verdict of its own. r²SCAN+rVV10's medians, with zero-point energy, were compared with measurements by marks that were set beforehand. For He, Ne, H₂, O₂, Ar and N₂ in plain, melt-quenched amorphous SiO₂ they're 0.07 eV from silica glass's heats of solution on average, and five bind too strongly. That passes the mark of 0.1 eV, but is 64% of their mean size, so it shows little more than that they're small. SiO₂ of ordinary density that was built by bond switching does the same.", "known_errors": "These are in r²SCAN+rVV10, with percentages of the values' mean size. A case's cells scatter by 0.12 eV (33%) on average, as a standard deviation, so a median of five is itself rough. In cells of 22 films, nearly all of light elements, eight k-points, relaxing at the final settings, or single points in a second code (our DFT code) each moved the value by at most 0.006 eV (under 2%) on average, as did eight copies of the cell with one molecule, in the learned potential. A harder search from another seed found a site more than 0.05 eV lower in 1 of 30 cells, by 0.38 eV (57% of that one).", "film_alone": {"atoms_in_a_cell": {"Si": 36, "F": 8, "O": 68}, "density_g_per_cm3": 2.19, "median_gap_at_Γ_eV": {"r²SCAN+rVV10": 6.45, "rev-vdW-DF2": 5.65, "PBE0-D3(BJ)": 8.45, "r²SCAN": 6.57}}, "definitions": "A cell's energy of solution is that of moving one molecule or atom from the vacuum to the lowest site found in that cell, and is negative where it binds. The gas has to stay whole, with no new covalent bond, though it may bind to a metal's ion, and H₂O, NH₃, HF and H₂ to any cation. The potential relaxed it from dozens of starts in each cell, and r²SCAN+rVV10 from the lowest few of those. A real film also has rare sites that cells so small lack, which could hold the first of a gas more tightly. The gas's vibrations are harmonic, with the film held. One whose force constant is negative or under 0.05 eV/Å² is listed as soft, and is raised to that wherever it's used. The film's strain energy is that of its atoms as they stand, with the gas taken away, minus the relaxed film's. Two of the film's atoms count as bonded up to 0.33 Å beyond their covalent radii's sum, but not a metal to a metal, Si or Ge, nor two cations that only share an edge. A bond is listed as broken or made only if their distance also changes by more than 0.5 Å.", "cells_with_a_value": 5, "free_gas_in_r²SCAN+rVV10": {"bonds_Å": [0.742], "wavenumbers_per_cm": [4400]}, "median_energy_of_solution_eV": {"r²SCAN+rVV10": -0.12, "rev-vdW-DF2": -0.13, "PBE0-D3(BJ)": -0.14, "r²SCAN": -0.04}, "methods_with_dispersion_agree": {"on_the_sign": true, "spread_eV": 0.02, "as_a_percent_of_r²SCAN+rVV10's": 17}, "r²SCAN+rVV10's_median_with_the_gas's_zero-point_energy_eV": -0.07, "by_cell": {"cell 1": {"energy_above_the_free_gas_eV": {"r²SCAN+rVV10": -0.13, "rev-vdW-DF2": -0.14, "PBE0-D3(BJ)": -0.14, "r²SCAN": -0.04}, "r²SCAN+rVV10": {"zero-point_energy_above_the_free_gas's_eV": 0.06, "gas's_wavenumbers_per_cm": ["soft", "soft", 150, 260, 290, 4350], "gas's_bonds_Å": [0.746], "nearest_contacts_Å": "H···F 2.71, H···O 2.95, H···F 2.99, H···O 3.04, H···O 3.12, H···O 3.18", "gas's_Bader_charge": 0.01, "from_its_centre_to_the_untouched_film's_nearest_atom_Å": 2.97, "film's_largest_move_Å": "F 0.06", "film's_strain_energy_eV": 0.0, "film's_bonds_changed": "none", "gas's_atoms_from_its_centre_Å": "H 0.01 0.25 -0.28; H -0.01 -0.25 0.28", "film's_atoms_within_4_Å_of_that_centre": "F -1.84 1.63 -1.69; O 2.96 -0.48 -0.36; F -1.24 1.72 2.15; O -3.07 0.33 0.20; O 2.19 -0.70 2.19; O -2.38 -1.97 -0.94; Si -3.16 -1.28 0.29; O 0.44 3.28 0.94; O -2.49 -1.69 1.69; O -0.20 -2.64 -2.25; Si 0.03 2.64 2.36; O 1.26 1.74 2.87; O 2.08 -2.85 -0.94; Si -3.22 1.46 -0.93; Si 3.44 -0.46 1.19; Si -1.75 -2.20 -2.41; Si 1.60 0.24 3.38; O -1.84 -0.84 -3.25; Si 3.15 -1.73 -1.38; O -0.10 1.11 -3.75; O 0.23 -0.40 3.90; O 1.68 2.63 -2.44"}}, "cell 2": {"energy_above_the_free_gas_eV": {"r²SCAN+rVV10": -0.12, "rev-vdW-DF2": -0.15, "PBE0-D3(BJ)": -0.14, "r²SCAN": -0.04}, "r²SCAN+rVV10": {"zero-point_energy_above_the_free_gas's_eV": 0.04, "gas's_wavenumbers_per_cm": ["soft", "soft", 130, 150, 200, 4360], "gas's_bonds_Å": [0.746], "nearest_contacts_Å": "H···F 2.82, H···F 2.95, H···O 3.01, H···O 3.01, H···O 3.17, H···O 3.25", "gas's_Bader_charge": 0.0, "from_its_centre_to_the_untouched_film's_nearest_atom_Å": 2.97, "film's_largest_move_Å": "O 0.03", "film's_strain_energy_eV": 0.0, "film's_bonds_changed": "none", "gas's_atoms_from_its_centre_Å": "H 0.01 -0.07 0.37; H -0.01 0.07 -0.37", "film's_atoms_within_4_Å_of_that_centre": "F 1.85 -2.08 1.09; O -1.69 1.99 1.75; O -0.56 -2.19 -2.27; O 0.13 3.25 0.28; F -0.07 -1.51 2.94; O -1.53 -2.94 0.08; O -1.85 -0.02 -2.94; Si -1.43 3.17 0.71; O -3.61 -0.19 0.60; Si -0.73 -3.40 -1.25; O -2.31 2.90 -0.62; Si -1.12 -1.34 -3.50; O 2.52 1.83 2.37; Si 3.40 -1.81 0.91; O 3.61 1.64 -0.05"}}, "cell 3": {"energy_above_the_free_gas_eV": {"r²SCAN+rVV10": -0.13, "rev-vdW-DF2": -0.13, "PBE0-D3(BJ)": -0.14, "r²SCAN": -0.04}, "r²SCAN+rVV10": {"zero-point_energy_above_the_free_gas's_eV": 0.05, "gas's_wavenumbers_per_cm": ["soft", "soft", 150, 170, 230, 4350], "gas's_bonds_Å": [0.747], "nearest_contacts_Å": "H···O 2.92, H···O 3.00, H···O 3.03, H···O 3.04, H···O 3.04, H···O 3.08", "gas's_Bader_charge": 0.0, "from_its_centre_to_the_untouched_film's_nearest_atom_Å": 3.13, "film's_largest_move_Å": "O 0.02", "film's_strain_energy_eV": 0.0, "film's_bonds_changed": "none", "gas's_atoms_from_its_centre_Å": "H 0.33 0.14 -0.12; H -0.33 -0.14 0.12", "film's_atoms_within_4_Å_of_that_centre": "O -1.31 1.83 2.20; O 1.32 2.22 1.86; O 3.07 0.59 0.77; O -1.88 -1.93 -1.78; O -1.06 -3.02 0.49; O -1.15 -1.64 2.68; O -1.24 3.15 -0.03; Si 0.14 1.91 2.90; O -3.17 1.39 0.31; Si -2.25 2.48 1.07; Si -1.16 -3.20 -1.09; O 0.35 0.44 3.55; O 3.23 -1.57 -0.58; F 0.31 -3.28 -1.68; Si 2.88 2.00 1.52; O 2.25 2.08 -2.45; Si -1.46 -3.10 2.05"}}, "cell 4": {"energy_above_the_free_gas_eV": {"r²SCAN+rVV10": -0.12, "rev-vdW-DF2": -0.1, "PBE0-D3(BJ)": -0.13, "r²SCAN": -0.03}, "r²SCAN+rVV10": {"zero-point_energy_above_the_free_gas's_eV": 0.07, "gas's_wavenumbers_per_cm": [160, 180, 220, 250, 300, 4370], "gas's_bonds_Å": [0.746], "nearest_contacts_Å": "H···F 2.61, H···O 2.71, H···O 2.79, H···O 2.87, H···O 2.99, H···O 3.10", "gas's_Bader_charge": 0.01, "from_its_centre_to_the_untouched_film's_nearest_atom_Å": 2.77, "film's_largest_move_Å": "F 0.08", "film's_strain_energy_eV": 0.0, "film's_bonds_changed": "none", "gas's_atoms_from_its_centre_Å": "H 0.34 0.09 0.11; H -0.34 -0.09 -0.11", "film's_atoms_within_4_Å_of_that_centre": "F -2.41 1.50 -0.18; O -0.82 -2.83 -0.35; O 1.75 2.28 0.85; O 1.37 -0.79 2.64; O -1.20 -1.45 -2.63; O 2.43 -0.38 -2.13; O 1.47 2.05 -2.15; O -0.68 -2.38 2.21; O -1.05 0.03 3.18; O -0.62 3.30 0.26; Si -0.48 -2.73 -1.92; Si -1.76 2.81 -0.77; Si -0.07 -1.26 3.19; O -1.14 2.44 -2.21; O 1.09 -2.65 -2.21; Si 2.83 1.17 -2.13; Si -0.67 -3.53 1.09; Si 0.81 3.59 0.94; O 3.44 0.40 1.57; Si 3.28 1.78 0.75; Si 0.18 2.28 -3.11"}}, "cell 5": {"energy_above_the_free_gas_eV": {"r²SCAN+rVV10": -0.12, "rev-vdW-DF2": -0.13, "PBE0-D3(BJ)": -0.14, "r²SCAN": -0.04}, "r²SCAN+rVV10": {"zero-point_energy_above_the_free_gas's_eV": 0.05, "gas's_wavenumbers_per_cm": ["soft", 140, 170, 210, 220, 4360], "gas's_bonds_Å": [0.746], "nearest_contacts_Å": "H···O 2.97, H···F 3.09, H···O 3.12, H···O 3.13, H···O 3.17, H···O 3.18", "gas's_Bader_charge": 0.01, "from_its_centre_to_the_untouched_film's_nearest_atom_Å": 3.13, "film's_largest_move_Å": "F 0.03", "film's_strain_energy_eV": 0.0, "film's_bonds_changed": "none", "gas's_atoms_from_its_centre_Å": "H 0.34 -0.12 0.08; H -0.34 0.12 -0.08", "film's_atoms_within_4_Å_of_that_centre": "F -0.15 0.74 3.01; O 1.61 -2.51 -1.17; O 1.05 -0.63 -2.96; O 0.40 3.00 1.08; O -0.12 -1.82 2.68; O -0.79 -2.37 -2.11; O -2.35 -0.43 2.23; Si -1.02 -0.57 3.14; O 2.71 1.98 0.34; Si 0.76 -2.15 -2.49; F 1.11 2.95 -1.43; Si 1.63 3.13 0.05; O -2.41 -2.61 0.03; Si -2.30 -2.38 -1.57; O -3.00 -0.98 -1.94; O 0.23 -3.67 0.80; Si 1.59 -3.67 -0.05"}}}, "run_times": ["r²SCAN+rVV10 relaxation and vibrations of the free gas, in VASP (2 atoms): 198 s on 16 vCPUs (AMD EPYC).", "single points in r²SCAN+rVV10, then rev-vdW-DF2, then r²SCAN, then PBE0-D3(BJ), in VASP, 16 runs (2 to 114 atoms): 162 to 2,234 s each on 16 vCPUs (AMD EPYC, Intel Xeon).", "r²SCAN+rVV10 relaxation of the film alone, in VASP, 8 runs (112 atoms): 262 to 528 s each on 16 vCPUs (AMD EPYC, Intel Xeon).", "the search for sites and paths with the learned potential PET-MAD-S 1.6, 5 runs (114 atoms): 1,118 to 4,759 s each on 16 vCPUs (AMD EPYC).", "r²SCAN+rVV10 relaxation of the gas at a site, in VASP, 20 runs (114 atoms): 147 to 1,339 s each on 16 vCPUs (AMD EPYC, Intel Xeon).", "r²SCAN+rVV10 search for the saddle at a top, in VASP, 22 runs (114 atoms): 321 to 1,653 s each on 16 vCPUs (AMD EPYC, Intel Xeon).", "r²SCAN+rVV10 relaxations from both sides of the highest top, in VASP, 5 runs (114 atoms): 1,049 to 1,771 s each on 16 vCPUs (AMD EPYC, Intel Xeon).", "single points in r²SCAN+rVV10, in VASP, 10 runs (112 atoms): 236 to 383 s each on 16 vCPUs (AMD EPYC, Intel Xeon).", "r²SCAN+rVV10 vibrations of the gas in the held film, in VASP, 10 runs (114 atoms): 563 to 890 s each on 16 vCPUs (AMD EPYC, Intel Xeon)."]}